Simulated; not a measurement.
{"formula": "IrCu2Zn", "space_group": "P4/mmm", "property": "Mössbauer parameters", "of": {"nucleus": "193Ir"}, "method": {"name": "r²SCAN", "program": "dft", "known_error": "These runs use's own PAW data, which differ from the ground state's."}, "notes": ["Spin–orbit coupling is left out, which can move the gradients at and beside Ir. In our tests it moved some heavy elements' by next to nothing, and Bi's in Bi₂Se₃ by over half."], "values": {"sites": {"Ir": {"isomer_shift_mm_per_s": -0.64, "quadrupole_splitting_mm_per_s": -0.99, "Vzz_1e21_V_per_m2": -6.44, "asymmetry": 0, "Vzz_axis": "along c"}}}, "structure": {"cell": {"a": 3.657, "c": 3.771}, "sites": [["Ir", "1a", 0, 0, 0], ["Cu", "2e", 0, 0.5, 0.5], ["Zn", "1c", 0.5, 0.5, 0]], "relaxed_in": "r²SCAN", "starting_structure": "a calculated one from the Alexandria database"}, "ground_state": {"method": "r²SCAN", "program": "dft", "energy_above_hull_meV_per_atom": 16, "magnetic_order": "none"}, "notes_on_the_results": {"notes": ["The parameters are for atoms at rest. Velocities are for the γ ray of 73 keV. The splitting has the sign of eQVzz, for the ground level's tabulated quadrupole moment Q of +751 mb (Stone, IAEA, INDC(NDS)-0833, 2021).", "By Löwdin's projections in the DFT code, Ir's d orbitals hold 8.48 electrons, and dxy + dx²−y² − (dxz + dyz)/2 − dz² is +0.04, with z along the axis of Vzz. These counts move charge from anions to cations, so they compare only between sites with like neighbours, and to about 0.03 electron. A positive imbalance makes Vzz more positive, but uneven p orbitals, which aren't counted, often outweigh it.", "The isomer shift is against Ir metal, from the density at the nucleus by a straight line that is fitted to the measured shifts of 7 sites. So few sites make the known error itself unsure, and five of them are complex ions, which we calculated in salts of our own choice."]}, "run_times": {"this_property": ["r²SCAN single point with electric field gradients (4 atoms, 19,360 k-points): 61 s on 4 vCPUs (Intel Xeon).", "r²SCAN single point with electric field gradients on a coarser k-mesh as a check (4 atoms, 7,260 k-points): 34 s on 4 vCPUs (Intel Xeon).", "r²SCAN single point (4 atoms, 3,888 k-points): 26 s on 4 vCPUs (AMD EPYC).", "Together these used 8.1 vCPU-minutes."]}}